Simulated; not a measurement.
{"formula": "Ca5P3", "space_group": "P6_3/mcm", "property": "relaxed structure and formation energy", "method": {"name": "r²SCAN", "program": "dft", "known_error": "On compounds other than oxides and halides in our tests, it missed measured formation enthalpies by 0.06 eV per atom and volumes by 1.6% on average. Its competing phases and elements may have used one too. Put on one zero, their energies agreed within 0.13 meV per atom in nine of ten, but about one magnetic run in fifty ended in another state."}, "notes": ["A learned potential took the relaxation's first steps, and DFT finished it. No distortion of lower symmetry was looked for, except any that an order of spins or orbitals brings, so the crystal may be unstable against one.", "The hull is built from a list of measured and predicted phases of these elements, in the same method. Most of those were relaxed by a learned potential and then loosely by DFT, which in a few left the potential's cell as it was.", "A label such as Ca1 counts that element's sites, in the structure's order.", "The formation energy is relative to fcc Ca and black P (measured enthalpies usually start from red P or else from white P, which lies higher).", "r²SCAN can give a metal moments that are too large, or that the real one lacks, and can choose the wrong order."], "caution": "Some of these results are doubtful; see the notes after them.", "structure": {"cell": {"a": 8.275, "c": 6.672}, "sites": [["Ca", "4d", "1/3", "2/3", 0], ["Ca", "6g", 0.2552, 0, 0.25], ["P", "6g", 0.6105, 0, 0.25]], "relaxed_in": "r²SCAN", "before_relaxation": {"source": "a calculated one, made by putting other elements into a structure from the Materials Project or the Crystallography Open Database and relaxing it with the learned potential PET-OMat", "space_group": "P6_3/mcm", "cell": {"a": 8.299, "c": 6.7}, "sites": [["Ca", "4d", "1/3", "2/3", 0], ["Ca", "6g", 0.255, 0, 0.25], ["P", "6g", 0.6094, 0, 0.25]]}}, "values": {"formation_energy_eV_per_atom": -1.267, "energy_above_hull_meV_per_atom": 0, "cohesive_energy_eV_per_atom": 3.84, "band_gap_eV": 0.0, "states_at_fermi_level_per_eV_per_atom": 0.05, "unenhanced_sommerfeld_coefficient_mJ_per_K2_per_mol_of_atoms": 0.12, "density_g_per_cm3": 2.46, "volume_Å3_per_atom": 24.73, "magnetic_order": "ferromagnetic", "kind_of_order_is_decided_in_this_method": false, "net_moment_μB_per_formula_unit": 0.97, "dimensions_of_bonding": 3, "is_polar": false, "nearest_neighbours_Å": {"Ca–P": 2.84}, "neighbours": {"Ca1": "6 P at 3.05 Å [CaP₆ octahedron, angles 77 to 99°]", "Ca2": "5 P (2 at 2.84, 1 at 2.94 and 2 at 3.52 Å)", "P": "9 Ca (7 at 2.84 to 3.05 and 2 at 3.52 Å)"}, "shortest_distances_of_other_pairs_Å": {"Ca–Ca": 3.34}, "lowest_mixture_of_other_formulas": [{"formula": "Ca3P2", "space_group": "C2/m", "share_of_atoms": 0.938, "formation_energy_eV_per_atom": -1.334, "structure_is_from": "OQMD"}, {"formula": "Ca", "share_of_atoms": 0.062}], "energy_above_that_mixture_meV_per_atom": -16}, "notes_on_the_results": {"notes": ["The states at the Fermi level are averaged over about 0.1 eV. Its bands overlap so little that this average may be what gives it most of them, so they and the Sommerfeld coefficient are only rough.", "Learned potentials relaxed some other structures of this formula and put them higher, and DFT didn't calculate them, so one may still be lower. The nearest is in space group Pnma, and is estimated to lie about 15 meV per atom higher.", "The relaxed crystal is itself among the listed phases, one built by analogy with a form of Ca₅As₃.", "The magnetic order is undecided, since a rougher run with opposed spins, which are slight within the atomic spheres, ended near or below parallel spins and wasn't followed up.", "It has no gap, as the valence and conduction bands overlap, by at least 0.20 eV.", "Its bands, in r²SCAN, touch or overlap only slightly, and that functional can close a real gap."]}, "run_times": {"relaxation_and_ground_state": ["The learned potential PET-MAD, first guess at the structure, which DFT may not use (16 atoms): 11 s on 4 vCPUs (Intel Xeon).", "r²SCAN single point, 3 runs (16 atoms): from 11 s (150 k-points, light settings) to 21 s (288 k-points) on 4 vCPUs (AMD EPYC), summing to 50 s.", "r²SCAN single point, 9 runs (spin-polarised): from 9 s (16 atoms, 150 k-points, light settings) to 26 s (32 atoms, 108 k-points, light settings) on 16 vCPUs (AMD EPYC), summing to 2.4 min.", "r²SCAN relaxation, 2 runs (16 atoms, 150 k-points, 4 steps): 8 s and 13 s (spin-polarised) on 16 vCPUs (AMD EPYC).", "r²SCAN single point with band energies, 5 runs (16 atoms, 288 k-points, spin-polarised): from 18 s (bands at 11 k-points) to 45 s (bands at 184 k-points) on 16 vCPUs (AMD EPYC), summing to 2.1 min.", "Together these used 81 vCPU-minutes."]}}